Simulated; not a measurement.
{"formula": "CuAl3As2Se2", "space_group": "P-4m2", "property": "point defect", "of": {"defect": "Cu on Al's site", "site": ["Al", "1d", 0, 0, 0.5]}, "method": {"name": "HSE06 supercell at one k-point, with the atoms held where r²SCAN left them after a search in PBEsol, and corrected for its size", "program": "VASP 6.6.1, with our DFT code for the band gap and the permittivities, and pydefect 0.10.1 for the correction", "known_error": "This sort of defect wasn't checked systematically, but donors' levels deeper than 0.1 eV were 0.3 eV from measured ones on average, and anion vacancies' 0.5 eV."}, "notes": ["Where Cu has a partly filled d or f shell, its levels are less sure, since its structures and spins come from semilocal functionals, and a hybrid too can misplace such a shell.", "Only the nearest neighbours are listed, so longer bonds may be left out.", "The remaining notes are on the crystal's structure and ground state.", "r²SCAN puts Cu's and Ag's filled d levels too high, so such a compound's gap is typically 0.6 to 1.1 eV too narrow, and can close."], "caution": "Some of these results are doubtful; see the notes after them.", "structure": {"cell": {"a": 3.972, "c": 11.271}, "sites": [["Cu", "1a", 0, 0, 0], ["Al", "1d", 0, 0, 0.5], ["Al", "2f", 0.5, 0.5, 0.2469], ["As", "2g", 0, 0.5, 0.3728], ["Se", "2g", 0, 0.5, 0.8779]], "relaxed_in": "r²SCAN", "starting_structure": "a calculated one, made by putting other elements into a structure from the Materials Project or the Crystallography Open Database and relaxing it with the learned potential PET-OMat"}, "values": {"host_band_gap_eV": 2.03, "stable_charges": [0, -1, -2], "further_charges_may_be_stable": true, "transition_levels": [{"charges": "0/-1", "above_valence_band_eV": null, "below_conduction_band_eV": null}, {"charges": "-1/-2", "above_valence_band_eV": null, "below_conduction_band_eV": null}]}, "ground_state": {"method": "r²SCAN", "program": "our DFT code", "energy_above_hull_meV_per_atom": 10, "magnetic_order": "none"}, "notes_on_the_results": {"notes": ["Charges from 0 to −4 were calculated, in a supercell of 64 atoms whose images lie 11.2 Å apart. There, at one mean-value k-point, away from Γ, VASP relaxed 16 defect structures with PBEsol, and then, with r²SCAN, the best at each charge that the defect held. A relaxation stops, often at its first step in the second functional, once it is predicted to gain under 4 meV more in the first or 8 meV in the second, and that gain is counted. One that runs out of steps may have up to 50 meV left. The size correction (after Kumagai and Oba) uses a static permittivity of 9.4 to 9.7 by axis. Of two sites it is on the one that is lowest at a charge of −2, by 0.26 eV in PBEsol. Its other charges were started only there, and on another site its levels may differ.", "VASP then ran HSE06 on two of the defect's structures and on the perfect cell, with the atoms held. Those are the states that were stable in r²SCAN or might become so, with any other spin that lay lowest in PBEsol but that neither of the two could hold, and the hybrid hasn't tested any other charge. The valence-band top is the perfect cell's highest level, moved by r²SCAN's step from its k-point to the true top, and the gap of 2.0 eV is HSE06's by our DFT code.", "A carrier is widely spread in the hybrid. In so small a cell its exchange with itself and the size correction then make its level too deep, so that isn't settled. In our tests such acceptors came out 0.15 to 0.35 eV deeper than measured.", "As the Fermi level rises through the gap, the defect's charge goes from 0 to −1, then −2. (0/−1) isn't settled: at a charge of 0, a further hole may well be held like the one before it, but this method can't show by how much. (−1/−2) isn't settled, and came out 0.70 eV above the valence-band top and 1.33 eV below the conduction-band bottom. It isn't known whether the defect can turn positive.", "Counting from the valence-band top, the study from r²SCAN's energies, in the same gap, has (0/−1) not settled; (−1/−2) not settled. Not all of that study's levels are settled.", "At a charge of −2, it has 4 As at 2.38 Å, where Al had 4 As at 2.45 Å. At a charge of −1, with one unpaired electron and 55% of the atoms' spin on one Cu and two As, it has 4 As at 2.36 Å, where Al had 4 As at 2.45 Å.", "At a charge of −1 a carrier has a wide orbital, which in so small a cell gains up to 0.09 eV too much by exchange with itself, so it may be bound that much less."]}, "run_times": {"this_property": ["Our DFT code, r²SCAN single point (8 atoms, 50 k-points): 8 s on 4 vCPUs (AMD EPYC).", "Our DFT code, HSE06 single point with band energies (8 atoms, 147 k-points, bands at 3 k-points): 88 s on 16 vCPUs (AMD EPYC).", "Our DFT code, r²SCAN single point with band energies (8 atoms, 150 k-points, bands at 4 k-points): 13 s on 4 vCPUs (AMD EPYC).", "Our DFT code, r²SCAN DFPT Γ-point phonons, permittivity and Born charges with their ground state (8 atoms, 128 k-points, further k-points of its own for the field's response): 41 s on 16 vCPUs (AMD EPYC).", "pydefect, finite-size charge corrections, 16 runs: 2 to 4 s each on 4 vCPUs, summing to 45 s.", "Its runs, timed or not, include those on the perfect crystal, and the semilocal search for the defect's structures."]}}